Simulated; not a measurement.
{"formula": "Ti2RuPt5", "space_group": "Pbam", "property": "Mössbauer parameters", "of": {"nucleus": "99Ru"}, "method": {"name": "r²SCAN", "program": "dft", "known_error": "In our tests its isomer shifts missed 11 measured ones by 0.06 mm/s on average, of a range of 1.9."}, "notes": ["The parameters are for atoms at rest. Velocities are for the γ ray of 89.4 keV. The coupling is eQVzz, for the excited level's tabulated quadrupole moment Q of +231 mb (Stone, IAEA, INDC(NDS)-0833, 2021).", "The isomer shift is against Ru metal, from the density at the nucleus by a straight line that is fitted to the measured shifts of 11 sites. Four of those are complex ions, which we calculated in salts of our own choice. We haven't compared this nucleus's calculated couplings with measured ones.", "Spin–orbit coupling is left out, which can move the gradients at and beside Pt. In our tests it moved some heavy elements' by next to nothing, and Bi's in Bi₂Se₃ by over half."], "structure": {"cell": {"a": 5.531, "b": 11.072, "c": 3.868}, "sites": [["Ti", "4g", 0.2355, 0.12, 0], ["Ru", "2b", 0, 0, 0.5], ["Pt", "2d", 0, 0.5, 0.5], ["Pt", "4g", 0.2516, 0.8773, 0], ["Pt", "4h", 0.0065, 0.7514, 0.5]], "relaxed_in": "r²SCAN", "starting_structure": "a guess, made by putting other elements into another crystal's structure, and relaxing or resizing it with learned potentials"}, "values": {"sites": {"Ru": {"isomer_shift_mm_per_s": -0.24, "quadrupole_coupling_mm_per_s": -0.26, "Vzz_1e21_V_per_m2": -3.35, "asymmetry": 0.1, "Vzz_axis": "at 89° to its shortest bond (to Ti)"}}}, "ground_state": {"method": "r²SCAN", "program": "dft", "energy_above_hull_meV_per_atom": 0, "magnetic_order": "none"}, "notes_on_the_results": {"notes": ["By Löwdin's projections, Ru's d orbitals hold 7.39 electrons, and dxy + dx²−y² − (dxz + dyz)/2 − dz² is +0.08, with z along the axis of Vzz. These counts move charge from anions to cations, so they compare only between sites with like neighbours, and to about 0.03 electron. A positive imbalance makes Vzz more positive, but uneven p orbitals, which aren't counted, often outweigh it."]}, "run_times": {"this_property": ["r²SCAN single point with electric field gradients, 2 runs (16 atoms): 13 s (378 k-points) and 26 s (768 k-points) on 16 vCPUs (AMD EPYC).", "r²SCAN single point (16 atoms, 378 k-points): 42 s on 16 vCPUs (Intel Xeon).", "Together these used 22 vCPU-minutes."]}}